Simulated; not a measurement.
{"series": "Sc in place of Al at the asymmetric 35.4° boundary (1 -4 1)/(-11 -4 5) (Σ27) of Al3Sc (L12)", "what_changes": "the coverage", "about": "These values are gathered from the members' own records, and the series may have further members that aren't given here. A pair of members is compared in the methods that have both. The methods disagree on it if two put it in opposite orders, each by more than any stated margin, and it's otherwise too close to tell if one is within that margin. Signs are counted likewise. A percentage is null where the mean size is within the margin. Agreement between methods doesn't show that they're right.", "quantities": [{"quantity": "the added specific resistance at 300 K, in fΩ m²", "methods_and_checks": ["Plane-wave DFT, of one flat boundary in a small repeat, which r²SCAN relaxed from learned potentials' proposals. Clean, it has about 1.8 fΩ m² in r²SCAN. A resistance is from the Landauer transmission, and leaves out the perfect crystals' ballistic one. We found no usable measurement of what a known amount of an impurity adds to a boundary's resistance. On elemental metals' clean boundaries this method missed its lab check, as in earlier studies, since real polycrystals resisted up to several times as much. These energies haven't been compared with measurements."], "members": [{"member": "0.94 per nm²", "note": "The added resistance includes any change of the host's own form, which wasn't told apart from the guests' effect.", "r²SCAN": 0.027, "PBEsol": 0.029, "LAK": 0.024}, {"member": "1.88 per nm²", "note": "The added resistance includes any change of the host's own form, which wasn't told apart from the guests' effect.", "r²SCAN": 0.101, "PBEsol": 0.113, "LAK": 0.089}, {"member": "3.76 per nm²", "note": "The added resistance includes any change of the host's own form, which wasn't told apart from the guests' effect.", "r²SCAN": 0.31, "PBEsol": 0.33, "LAK": 0.3}], "agreement": {"margin": 0.03, "all methods": {"on_each_member's_sign": {"agree": 2, "disagree": 0, "too_close_to_tell": 1}, "on_each_pair's_order": {"agree": 3, "disagree": 0}}, "PBEsol against r²SCAN": {"on_each_member's_sign": {"agree": 2, "disagree": 0, "too_close_to_tell": 1}, "on_each_pair's_order": {"agree": 3, "disagree": 0}, "mean_difference": 0.0113, "mean_absolute_difference_as_percent_of_the_mean_size": 7.8, "mean_absolute_difference_in_changes_between_members_as_percent_of_their_mean_size": 6.4}, "LAK against r²SCAN": {"on_each_member's_sign": {"agree": 2, "disagree": 0, "too_close_to_tell": 1}, "on_each_pair's_order": {"agree": 3, "disagree": 0}, "mean_difference": -0.00833, "mean_absolute_difference_as_percent_of_the_mean_size": 5.7, "mean_absolute_difference_in_changes_between_members_as_percent_of_their_mean_size": 3.2}}}, {"quantity": "the segregation energy from the bulk, in eV for each guest, which favours the boundary if negative", "methods_and_checks": ["Plane-wave DFT, of one flat boundary in a small repeat, which r²SCAN relaxed from learned potentials' proposals. Clean, it has about 1.8 fΩ m² in r²SCAN. A resistance is from the Landauer transmission, and leaves out the perfect crystals' ballistic one. We found no usable measurement of what a known amount of an impurity adds to a boundary's resistance. On elemental metals' clean boundaries this method missed its lab check, as in earlier studies, since real polycrystals resisted up to several times as much. These energies haven't been compared with measurements."], "members": [{"member": "0.94 per nm²", "note": "The added resistance includes any change of the host's own form, which wasn't told apart from the guests' effect.", "r²SCAN": -1.62, "PBEsol": -1.43, "RPBE": -1.37}, {"member": "1.88 per nm²", "note": "The added resistance includes any change of the host's own form, which wasn't told apart from the guests' effect.", "r²SCAN": -1.43, "PBEsol": -1.26, "RPBE": -1.21}, {"member": "3.76 per nm²", "note": "The added resistance includes any change of the host's own form, which wasn't told apart from the guests' effect.", "r²SCAN": -1.3, "PBEsol": -1.15, "RPBE": -1.1}], "agreement": {"margin": 0.1, "all methods": {"on_each_member's_sign": {"agree": 3, "disagree": 0}, "on_each_pair's_order": {"agree": 3, "disagree": 0}}, "PBEsol against r²SCAN": {"on_each_member's_sign": {"agree": 3, "disagree": 0}, "on_each_pair's_order": {"agree": 3, "disagree": 0}, "mean_difference": 0.17, "mean_absolute_difference_as_percent_of_the_mean_size": 11.7, "mean_absolute_difference_in_changes_between_members_as_percent_of_their_mean_size": 12.5}, "RPBE against r²SCAN": {"on_each_member's_sign": {"agree": 3, "disagree": 0}, "on_each_pair's_order": {"agree": 3, "disagree": 0}, "mean_difference": 0.223, "mean_absolute_difference_as_percent_of_the_mean_size": 15.4, "mean_absolute_difference_in_changes_between_members_as_percent_of_their_mean_size": 15.6}}}]}